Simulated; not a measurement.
{"formula": "Nb4SnC2Se", "space_group": "P-6m2", "property": "Mössbauer parameters", "of": {"nucleus": "119Sn"}, "method": {"name": "r²SCAN", "program": "dft", "known_error": "In our tests its isomer shifts missed 27 measured ones by 0.12 mm/s on average, and its splittings were typically a quarter off, and too large for tin(II)."}, "notes": ["The parameters are for atoms at rest. Velocities are for the γ ray of 23.87 keV. The splitting has the sign of eQVzz, for the excited level's tabulated quadrupole moment Q of −132 mb (Stone, IAEA, INDC(NDS)-0833, 2021).", "The isomer shift is against CaSnO₃ or SnO₂, from the density at the nucleus by a straight line that is fitted to the measured shifts of 27 sites. How well it ranks similar crystals hasn't been tested.", "Spin–orbit coupling is left out, which can move the gradients at and beside Sn. In our tests it moved some heavy elements' by next to nothing, and Bi's in Bi₂Se₃ by over half."], "structure": {"cell": {"a": 3.324, "c": 12.849}, "sites": [["Nb", "2g", 0, 0, 0.3499], ["Nb", "2h", "1/3", "2/3", 0.1795], ["Sn", "1a", 0, 0, 0], ["C", "2i", "2/3", "1/3", 0.264], ["Se", "1d", "1/3", "2/3", 0.5]], "relaxed_in": "r²SCAN", "starting_structure": "a calculated one from the Open Quantum Materials Database"}, "values": {"sites": {"Sn": {"isomer_shift_mm_per_s": 1.99, "quadrupole_splitting_mm_per_s": 2.24, "Vzz_1e21_V_per_m2": -27.0, "asymmetry": 0, "Vzz_axis": "along c"}}}, "ground_state": {"method": "r²SCAN", "program": "dft", "energy_above_hull_meV_per_atom": 32, "magnetic_order": "none"}, "notes_on_the_results": {"notes": ["By Löwdin's projections, Sn's valence shell holds 1.39 s and 2.77 p electrons, of which the p orbital along the axis of Vzz holds 1.15 electrons, and the two across it 0.81 each on average. These counts move charge from anions to cations, so they compare only between sites with like neighbours, and to about 0.03 electron. In our tests such counts followed large changes of a gradient, but not always those of about 10%. In a few test crystals an s electron was worth about +3.6 mm/s of shift, and a p electron −0.4."]}, "run_times": {"this_property": ["r²SCAN single point with electric field gradients (8 atoms, 4,375 k-points): 16 s on 16 vCPUs (AMD EPYC).", "r²SCAN single point with electric field gradients (8 atoms, 1,805 k-points): 31 s on 4 vCPUs (AMD EPYC).", "r²SCAN single point (8 atoms, 900 k-points): 25 s on 4 vCPUs (AMD EPYC).", "Together these used 8.0 vCPU-minutes."]}}